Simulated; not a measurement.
{"material": "P4/nmm BiOCl(001) on Fm-3m TaC(100)", "what": "A dielectric film's permittivity, and the inverse capacitance of its ideal interface, calculated in r²SCAN+rVV10", "check_against_measurements": "The interface capacitance from this method failed its check against measurements, so it is only an ideal, abrupt interface's and shouldn't be taken for a real device's. On six measured capacitors it did worse than guessing, being about 60 m²/F too low for two of amorphous Al₂O₃, for which sapphire stood in, and from 7 too low to 9 too high for the others. The permittivities were far better than guessing, but also missed the bars that were set beforehand: the static one through a few crystals with soft modes, and the electronic one narrowly.", "cell": {"method": "Both lattices are from r²SCAN+rVV10 in VASP, and the electrode is strained to fit the film. This is the pair's smallest fit, whose faces needn't be those that would grow. The learned potential PET-MAD, with D3's dispersion, relaxed 32 placings and chose the endings and how the two lie. r²SCAN+rVV10 in our DFT code then relaxed the stack to 0.01 eV/Å, within any symmetry that it nearly had, and with the electrode's last 3 Å held where that potential left it. The DFT runs have no spin. It wasn't searched for unstable modes, and nothing tests whether the two would react.", "film": {"bulk_lattice_lengths_A": [3.893, 3.893, 7.352], "atoms": 150, "thickness_between_outer_atoms_A": 34.8, "plane_at_the_interface_before_relaxing": "5 Cl"}, "electrode": {"bulk_lattice_lengths_A": [4.455, 4.455, 4.455], "atoms": 80, "thickness_between_outer_atoms_A": 9.3, "plane_at_the_interface_before_relaxing": "8 Ta and 8 C", "strain_in_the_plane": "−2.3% and −2.3%"}, "shortest_distance_across": "2.95 Å, from the electrode's Ta to the film's Cl"}, "with_frozen_ions": {"method": "r²SCAN+rVV10, with electrons and then holes drawn in by a charged sheet over the film. The ions are frozen.", "program": "our DFT code", "no_value": "The gate changed the filling of the film's own levels by more than our limit, which is 2% of the added carriers, with both electrons and holes. That says nothing of a real stack's leakage, since this functional's gaps are too narrow and the levels may belong to the film's cut faces."}, "bulk_crystal": {"method": "The dielectric response of the film's bulk crystal in r²SCAN+rVV10, along the film's normal, at 0 K and in a fixed cell", "program": "our DFT code", "known_error": "Against measurements, the electronic value was 5% too high on average (41 crystals). The static one was a median of 5% off (43), but up to 60% too high where a mode is soft, and over three times too high in rutile.", "pressure_at_this_lattice_GPa": -0.1, "static_permittivity": 11.8, "electronic_permittivity": 4.77}, "structure": {"about": "As relaxed above. The first 150 atoms are the film's.", "cell_in_the_plane_A": [[3.893, 7.786], [-7.786, 3.893]], "symbols": "Cl Bi O O Bi Cl Cl Bi O O Bi Cl Cl Bi O O Bi Cl Cl Bi O O Bi Cl Cl Bi O O Bi Cl Cl Bi O O Bi Cl Cl Bi O O Bi Cl Cl Bi O O Bi Cl Cl Bi O O Bi Cl Cl Bi O O Bi Cl Cl Bi O O Bi Cl Cl Bi O O Bi Cl Cl Bi O O Bi Cl Cl Bi O O Bi Cl Cl Bi O O Bi Cl Cl Bi O O Bi Cl Cl Bi O O Bi Cl Cl Bi O O Bi Cl Cl Bi O O Bi Cl Cl Bi O O Bi Cl Cl Bi O O Bi Cl Cl Bi O O Bi Cl Cl Bi O O Bi Cl Cl Bi O O Bi Cl Cl Bi O O Bi Cl Ta C Ta C Ta C Ta C Ta C Ta C Ta C Ta C Ta C Ta C Ta C Ta C Ta C Ta C Ta C Ta C Ta C Ta C Ta C Ta C Ta C Ta C Ta C Ta C Ta C Ta C Ta C Ta C Ta C Ta C Ta C Ta C Ta C Ta C Ta C Ta C Ta C Ta C Ta C Ta C", "positions_A": "-1.95 3.90 52.65; -3.90 5.84 51.29; -3.90 3.90 50.04; -1.95 5.84 50.04; -1.95 3.90 48.79; -3.90 5.84 47.45; -1.95 3.90 45.25; -3.90 5.84 43.93; -3.90 3.90 42.68; -1.95 5.84 42.68; -1.95 3.90 41.43; -3.90 5.84 40.09; -1.95 3.90 37.89; -3.90 5.84 36.57; -3.90 3.90 35.32; -1.95 5.84 35.32; -1.95 3.90 34.07; -3.90 5.84 32.73; -1.95 3.90 30.53; -3.90 5.84 29.22; -3.90 3.90 27.96; -1.95 5.84 27.96; -1.95 3.90 26.72; -3.90 5.84 25.36; -1.95 3.90 23.16; -3.90 5.84 21.88; -3.91 3.88 20.61; -1.97 5.85 20.61; -1.95 3.90 19.36; -3.93 5.64 17.89; -1.95 7.79 52.65; -3.90 9.74 51.29; -3.90 7.79 50.04; -1.95 9.74 50.04; -1.95 7.79 48.79; -3.90 9.74 47.45; -1.95 7.79 45.25; -3.90 9.74 43.93; -3.90 7.79 42.68; -1.95 9.74 42.68; -1.95 7.79 41.43; -3.90 9.74 40.09; -1.95 7.79 37.89; -3.90 9.74 36.57; -3.90 7.79 35.32; -1.95 9.74 35.32; -1.95 7.79 34.07; -3.90 9.74 32.73; -1.95 7.79 30.53; -3.90 9.74 29.22; -3.90 7.79 27.96; -1.95 9.74 27.96; -1.95 7.79 26.72; -3.90 9.74 25.36; -1.97 7.80 23.16; -3.90 9.74 21.87; -3.91 7.77 20.61; -1.93 9.73 20.61; -1.96 7.78 19.39; -3.90 9.74 18.09; -5.85 3.90 52.65; -0.01 1.95 51.29; -0.01 0.00 50.04; -5.85 5.84 50.04; -5.85 3.90 48.79; -0.01 1.95 47.45; -5.85 3.90 45.25; -0.01 1.95 43.93; -0.01 0.00 42.68; -5.85 5.84 42.68; -5.85 3.90 41.43; -0.01 1.95 40.09; -5.85 3.90 37.89; -0.01 1.95 36.57; -0.01 0.00 35.32; -5.85 5.84 35.32; -5.85 3.90 34.07; -0.01 1.95 32.73; -5.85 3.90 30.53; -0.01 1.95 29.22; -0.01 0.00 27.96; -5.85 5.84 27.96; -5.85 3.90 26.72; 0.00 1.95 25.36; -5.85 3.88 23.16; -0.01 1.95 21.88; 0.00 0.02 20.61; -5.85 5.84 20.58; -5.84 3.89 19.39; 0.02 2.16 17.89; 1.94 3.90 52.65; -0.01 5.84 51.29; -0.01 3.90 50.04; 1.94 5.84 50.04; 1.94 3.90 48.79; -0.01 5.84 47.45; 1.94 3.90 45.25; -0.01 5.84 43.93; -0.01 3.90 42.68; 1.94 5.84 42.68; 1.94 3.90 41.43; -0.01 5.84 40.09; 1.94 3.90 37.89; -0.01 5.84 36.57; -0.01 3.90 35.32; 1.94 5.84 35.32; 1.94 3.90 34.07; -0.01 5.84 32.73; 1.94 3.90 30.53; -0.01 5.84 29.22; -0.01 3.90 27.96; 1.94 5.84 27.96; 1.94 3.90 26.72; -0.01 5.85 25.36; 1.95 3.91 23.16; -0.01 5.84 21.88; 0.00 3.92 20.61; 1.92 5.85 20.61; 1.93 3.91 19.39; -0.21 5.87 17.89; 1.94 7.79 52.65; -0.01 9.74 51.29; -0.01 7.79 50.04; -1.95 1.95 50.04; 1.94 7.79 48.79; -0.01 9.74 47.45; 1.94 7.79 45.25; -0.01 9.74 43.93; -0.01 7.79 42.68; -1.95 1.95 42.68; 1.94 7.79 41.43; -0.01 9.74 40.09; 1.94 7.79 37.89; -0.01 9.74 36.57; -0.01 7.79 35.32; -1.95 1.95 35.32; 1.94 7.79 34.07; -0.01 9.74 32.73; 1.94 7.79 30.53; -0.01 9.74 29.22; -0.01 7.79 27.96; -1.95 1.95 27.96; 1.94 7.79 26.72; -0.01 9.73 25.36; 1.95 7.78 23.16; -3.90 1.95 21.88; -0.01 7.79 20.58; -1.93 1.94 20.61; 1.95 7.80 19.39; -3.69 1.92 17.89; -3.90 4.87 6.24; -1.95 3.90 6.00; -1.95 3.90 8.40; -2.93 1.95 8.32; -3.90 4.87 10.58; -1.95 3.90 10.63; -1.95 3.90 12.92; -3.90 4.87 12.85; -3.90 4.90 15.04; -1.95 3.90 15.25; -1.95 8.76 6.24; -0.01 7.79 6.00; -0.01 7.79 8.40; -0.98 5.84 8.32; -1.95 8.76 10.58; -0.01 7.79 10.61; -0.01 7.79 12.87; -1.95 8.76 12.83; -1.96 8.77 14.95; -0.01 7.79 15.15; -2.93 1.95 6.24; -0.98 0.98 6.00; -0.98 0.98 8.40; 1.94 6.82 8.32; -2.93 1.95 10.58; -0.98 0.98 10.62; -1.00 1.01 12.87; -2.93 1.95 12.85; -2.95 1.95 15.04; -0.99 0.95 15.17; -0.01 2.92 6.24; -5.85 5.84 6.00; -5.85 5.84 8.40; -6.82 3.90 8.32; -0.01 2.92 10.58; -5.85 5.84 10.61; -5.85 5.84 12.87; -0.01 2.92 12.85; -0.01 2.90 15.04; -5.85 5.84 15.15; -0.98 5.84 6.24; 0.97 4.87 6.00; 0.97 4.87 8.40; -0.01 2.92 8.32; -0.98 5.85 10.58; 0.97 4.87 10.62; 0.93 4.85 12.87; -0.98 5.84 12.85; -0.95 5.84 15.04; 0.99 4.86 15.17; 1.94 6.82 6.24; -3.90 9.74 6.00; -3.90 9.74 8.40; -4.87 7.79 8.32; 1.94 6.82 10.58; -3.90 9.74 10.59; -3.90 9.74 12.82; 1.94 6.82 12.83; 1.95 6.81 14.95; -3.90 9.74 15.08; -6.82 3.90 6.24; -4.87 2.92 6.00; -4.87 2.92 8.40; -1.95 8.76 8.32; -6.82 3.90 10.58; -4.87 2.92 10.62; -4.84 2.94 12.87; -6.82 3.90 12.83; -6.82 3.89 14.95; -4.90 2.93 15.17; -4.87 7.79 6.24; -2.93 6.82 6.00; -2.93 6.82 8.40; -3.90 4.87 8.32; -4.87 7.79 10.58; -2.93 6.82 10.62; -2.91 6.78 12.87; -4.87 7.79 12.83; -4.87 7.80 14.95; -2.92 6.84 15.17"}, "run_times": ["structure search with the learned potential PET-MAD and D3 (230 atoms): 295 s on 16 vCPUs (Intel Xeon).", "r²SCAN+rVV10 relaxation of the stack in our DFT code (230 atoms): 431 s on 16 vCPUs (AMD EPYC).", "r²SCAN+rVV10 gating of the stack with frozen ions in our DFT code, 2 runs (230 atoms): 884 to 1,531 s each on 16 vCPUs (AMD EPYC, Intel Xeon).", "r²SCAN+rVV10 dielectric response of the bulk crystal in our DFT code (6 atoms): 39 s on 16 vCPUs (AMD EPYC)."]}